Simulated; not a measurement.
{"formula": "CdIn4As4S", "space_group": "R3m", "property": "relaxed structure and formation energy", "method": {"name": "r²SCAN+rVV10", "program": "dft", "known_error": "On compounds with a large volume per atom in our tests, it missed measured formation enthalpies by 0.06 eV per atom and volumes by 1.7% on average. Its competing phases and elements may have used one too. Put on one zero, their energies agreed within 0.13 meV per atom in nine of ten, but about one magnetic run in fifty ended in another state."}, "notes": ["A learned potential took the relaxation's first steps, and DFT finished it. No distortion of lower symmetry was looked for, except any that an order of spins or orbitals brings, so the crystal may be unstable against one.", "The hull is built from a list of measured and predicted phases of these elements, in the same method. Most of those were relaxed by a learned potential and then loosely by DFT, which in a few left the potential's cell as it was.", "A label such as In1 counts that element's sites, in the structure's order.", "The formation energy is relative to hcp Cd, fcc In, grey As and orthorhombic S₈.", "Our list of phases has no other structure of this formula, so none was compared.", "The relaxed crystal is itself among the listed phases, one from the Materials Project."], "caution": "Some of these results are doubtful; see the notes after them.", "values": {"formation_energy_eV_per_atom": -0.433, "energy_above_hull_meV_per_atom": 13, "cohesive_energy_eV_per_atom": 3.16, "band_gap_eV": 0.16, "gap_is_direct": true, "least_direct_gap_eV": 0.16, "density_g_per_cm3": 5.44, "volume_Å3_per_atom": 27.58, "magnetic_order": "none", "dimensions_of_bonding": 3, "is_polar": true, "nearest_neighbours_Å": {"In–S": 2.51, "Cd–As": 2.59, "In–As": 2.61}, "neighbours": {"Cd": "1 As at 2.59 Å and 3 S at 2.62 Å [CdAsS₃ tetrahedron]", "In1, In3 and In4": "4 As at 2.62 to 2.65 Å [InAs₄ tetrahedron]", "In2": "1 S at 2.51 Å and 3 As at 2.61 Å [InSAs₃ tetrahedron]", "As1, As2 and As3": "4 In at 2.61 to 2.65 Å", "As4": "1 Cd at 2.59 Å and 3 In at 2.62 Å", "S": "1 In at 2.51 Å and 3 Cd at 2.62 Å"}, "lowest_mixture_of_other_formulas": [{"formula": "InAs", "space_group": "F-43m", "share_of_atoms": 0.8, "formation_energy_eV_per_atom": -0.36, "structure_is_from": "the Materials Project"}, {"formula": "CdS", "space_group": "P6_3mc", "share_of_atoms": 0.2, "formation_energy_eV_per_atom": -0.786, "structure_is_from": "the Materials Project"}], "energy_above_that_mixture_meV_per_atom": 13}, "structure": {"cell": {"a": 4.275, "c": 52.262}, "sites": [["Cd", "3a", 0, 0, 0], ["In", "3a", 0, 0, 0.1996], ["In", "3a", 0, 0, 0.3983], ["In", "3a", 0, 0, 0.6003], ["In", "3a", 0, 0, 0.7988], ["As", "3a", 0, 0, 0.1489], ["As", "3a", 0, 0, 0.5496], ["As", "3a", 0, 0, 0.7481], ["As", "3a", 0, 0, 0.9504], ["S", "3a", 0, 0, 0.3504]], "relaxed_in": "r²SCAN+rVV10", "before_relaxation": {"source": "a calculated one from the Materials Project", "space_group": "R3m", "cell": {"a": 4.356, "c": 53.153}, "sites": [["Cd", "3a", 0, 0, 0], ["In", "3a", 0, 0, 0.1998], ["In", "3a", 0, 0, 0.3989], ["In", "3a", 0, 0, 0.6001], ["In", "3a", 0, 0, 0.7997], ["As", "3a", 0, 0, 0.1496], ["As", "3a", 0, 0, 0.5497], ["As", "3a", 0, 0, 0.749], ["As", "3a", 0, 0, 0.9502], ["S", "3a", 0, 0, 0.3508]]}}, "notes_on_the_results": {"notes": ["With a gap as narrow as this crystal's, r²SCAN+rVV10 can put the wrong valley lowest, as it does in Ge.", "Through its 1 As and 3 S, Cd shares corners with 6 Cd (Cd–S–Cd 109°) and 6 In. Through their 4 As, In1 and In4 each share corners with 12 In (In–As–In 109 to 110°). Through its 3 As and 1 S, In2 shares corners with 3 Cd and 9 In (In–As–In 109 to 110°). Through its 4 As, In3 shares corners with 3 Cd and 9 In (In–As–In 109 to 110°).", "No moments survive from a start with parallel spins.", "The band gap is direct, at Γ.", "In r²SCAN+rVV10, a gap as narrow as this crystal's is often half the real one, or less."]}, "run_times": {"relaxation_and_ground_state": ["The learned potential PET-MAD, first guess at the structure, which DFT may not use (10 atoms): 18 s on 4 vCPUs (AMD EPYC).", "r²SCAN+rVV10 single point, 5 runs (10 atoms): from 8 s (49 k-points, light settings) to 18 s (49 k-points, spin-polarised, light settings) on 4 vCPUs, summing to 70 s.", "r²SCAN+rVV10 relaxation (10 atoms, 100 k-points, 5 steps): 12 s on 16 vCPUs (AMD EPYC).", "r²SCAN+rVV10 single point with band energies (10 atoms, 100 k-points, bands at 55 k-points): 7 s on 16 vCPUs (AMD EPYC).", "r²SCAN+rVV10 single point with band energies, 2 runs (10 atoms, 100 k-points): 12 s (bands at 3 k-points) and 14 s (bands at 8 k-points) on 4 vCPUs (AMD EPYC).", "Together these used 13 vCPU-minutes."]}}